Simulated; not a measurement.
{"formula": "C8H10K2N2Zn", "space_group": "C2/c", "property": "spin–orbit splittings at the band edges", "method": {"name": "r²SCAN with spin–orbit coupling", "program": "dft", "known_error": "In our tests on 11 semiconductors with no atom heavier than tellurium, r²SCAN's split-off energies were typically 5% under the measured ones (in Carrier and Wei, arXiv:cond-mat/0403409), while its gaps are usually too narrow, and its spin splittings have had only one test against measurement (Sakano et al., arXiv:1205.3005)."}, "notes": ["The bands, and so the gap, were made self-consistent with spin–orbit coupling, with no atom moved.", "The crystal has an inversion, which with time reversal keeps every level twofold, so no band's spins are split.", "Coordinates of k are in the reciprocal axes of the conventional cell.", "The remaining notes are on the crystal's structure and ground state.", "The gap in r²SCAN+rVV10 is typically 20 to 30% too narrow, by our tests."], "caution": "The crystal's structure or ground state is in some doubt; see the notes after the results.", "values": {"r²SCAN_gap_without_the_coupling_eV": 5.15, "r²SCAN_gap_with_the_coupling_eV": 5.15, "valence_top_at": "Γ", "conduction_bottom_at": "near k = (0.37, 0, 0.02)", "valence_spin_splitting_meV": 0, "valence_spin_splitting_coefficient_α_eV_Å": 0, "conduction_spin_splitting_meV": 0, "conduction_spin_splitting_coefficient_α_eV_Å": 0}, "structure": {"cell": {"a": 14.693, "b": 12.473, "c": 7.048, "beta": 111.52}, "sites": [["K", "4c", 0.25, 0.25, 0], ["K", "4e", 0, 0.1121, 0.25], ["Zn", "4e", 0, 0.8196, 0.25], ["C", "8f", 0.0752, 0.2656, 0.6118], ["C", "8f", 0.0994, 0.0889, 0.96], ["C", "8f", 0.1259, 0.3039, 0.5241], ["C", "8f", 0.1607, 0.0329, 0.0853], ["N", "8f", 0.119, 0.4199, 0.0441], ["H", "8f", 0.059, 0.3873, 0.0616], ["H", "8f", 0.1028, 0.4174, 0.8907], ["H", "8f", 0.1189, 0.499, 0.0789], ["H", "8f", 0.1692, 0.3364, 0.4446], ["H", "8f", 0.2126, 0.0172, 0.6964]], "relaxed_in": "r²SCAN+rVV10", "starting_structure": "a measured one from the Crystallography Open Database"}, "ground_state": {"method": "r²SCAN+rVV10", "program": "dft", "energy_above_hull_meV_per_atom": 384, "magnetic_order": "none"}, "notes_on_the_results": {"notes": ["Without the coupling, neither edge is a threefold level that lies clear of the other bands, so no split-off energy is given.", "The remaining notes are on the crystal's structure and ground state.", "Its volume ends 7% smaller than in the measured structure from which it began."]}, "run_times": {"this_property": ["r²SCAN single point, 2 runs (46 atoms): 8 s (18 k-points) and 14 s (75 k-points) on 16 vCPUs (AMD EPYC).", "r²SCAN single point with band energies, 2 runs (46 atoms, 18 k-points): 10 s (bands at 16 k-points) and 17 s (bands at 50 k-points) on 16 vCPUs (AMD EPYC).", "r²SCAN+SOC single point with band energies (46 atoms, 18 k-points, with a search for the band edges over many further k-points): 22 s on 16 vCPUs (AMD EPYC).", "Together these used 19 vCPU-minutes."]}}